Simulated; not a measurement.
{"formula": "ZnS", "space_group": "P6_3mc", "property": "point defect", "of": {"defect": "S vacancy", "site": ["S", "2a", 0, 0, 0.2751]}, "method": {"name": "HSE06 supercell at one k-point, with the atoms held where r²SCAN left them after a search in PBEsol, and corrected for its size", "program": "VASP 6.6.1, with our DFT code for the band gap and the permittivities, and pydefect 0.10.1 for the correction", "known_error": "Seven anion vacancies' levels were 0.5 eV from measured ones on average."}, "notes": ["The remaining notes are on the crystal's structure and ground state.", "The gap in r²SCAN is typically 20 to 30% too narrow, by our tests."], "caution": "Some of these results are doubtful; see the notes after them.", "structure": {"cell": {"a": 3.811, "c": 31.137}, "sites": [["Zn", "2a", 0, 0, 0], ["Zn", "2a", 0, 0, 0.2002], ["Zn", "2b", "1/3", "2/3", 0.1001], ["Zn", "2b", "1/3", "2/3", 0.4001], ["Zn", "2b", "1/3", "2/3", 0.8001], ["S", "2a", 0, 0, 0.0749], ["S", "2a", 0, 0, 0.2751], ["S", "2b", "1/3", "2/3", 0.1752], ["S", "2b", "1/3", "2/3", 0.475], ["S", "2b", "1/3", "2/3", 0.8751]], "relaxed_in": "r²SCAN", "starting_structure": "a measured one from the Crystallography Open Database"}, "values": {"host_band_gap_eV": 3.38, "stable_charges": [2, 0, -1, -2], "transition_levels": [{"charges": "+2/0", "above_valence_band_eV": 1.61, "below_conduction_band_eV": 1.77}, {"charges": "0/-1", "above_valence_band_eV": 3.05, "below_conduction_band_eV": 0.33}, {"charges": "-1/-2", "above_valence_band_eV": 3.13, "below_conduction_band_eV": 0.25}]}, "ground_state": {"method": "r²SCAN", "program": "our DFT code", "energy_above_hull_meV_per_atom": 0, "magnetic_order": "none"}, "notes_on_the_results": {"notes": ["Charges from +2 to −2 were calculated, in a supercell of 180 atoms whose images lie 11.4 Å apart. There, at one mean-value k-point, away from Γ, VASP relaxed 15 defect structures with PBEsol, and then, with r²SCAN, the best at each charge that the defect held. A relaxation stops, often at its first step in the second functional, once it is predicted to gain under 4 meV more in the first or 8 meV in the second, and that gain is counted. One that runs out of steps may have up to 50 meV left. The size correction (after Kumagai and Oba) uses a static permittivity of 8.5 to 8.6 by axis. Of three sites it is on the one that is lowest at a charge of +2, by 0.01 and 0.03 eV in PBEsol. Its other charges were started only there, and on another site its levels may differ. Of the five sites that S has, only three were calculated.", "VASP then ran HSE06 on five of the defect's structures and on the perfect cell, with the atoms held. Those are the states that were stable in r²SCAN or might become so, and the hybrid hasn't tested any other charge. The valence-band top is the perfect cell's highest level, moved by r²SCAN's step from its k-point to the true top, and the gap of 3.4 eV is HSE06's by our DFT code.", "As the Fermi level rises through the gap, the defect's charge goes from +2 to 0, then −1, then −2. (+2/0) lies 1.61 eV above the valence-band top and 1.77 eV below the conduction-band bottom. It takes more than one electron at once (negative U), and there the charge +1 lies 0.39 eV higher. (0/−1) lies 3.05 eV above the valence-band top and 0.33 eV below the conduction-band bottom. (−1/−2) lies 3.13 eV above the valence-band top and 0.25 eV below the conduction-band bottom.", "Counting from the valence-band top, the study from r²SCAN's energies, in the same gap, has (+2/0) at 1.63 eV; (0/−1) at 2.91 eV; (−1/−2) at 2.98 eV.", "At a charge of +2, its 4 nearest Zn (at first 2.33 Å away) move about 0.6 Å outwards. At a charge of 0, its 4 nearest Zn (at first 2.33 Å away) move by up to 0.2 Å outwards and 0.6 Å inwards. At a charge of −1, with one unpaired electron and 62% of the atoms' spin on four Zn, its 4 nearest Zn (at first 2.33 Å away) move about 0.45 Å inwards. At a charge of −2, its 4 nearest Zn (at first 2.33 Å away) move about 0.45 Å inwards.", "That near the conduction-band bottom, and at so high a charge, (−1/−2) may not lie in the gap at all, given the error of the correction for the cell's size.", "The charge −1 is stable by only 0.04 eV, which is within this method's error, so it may not be stable at all. HSE06 often makes so wide a gap too narrow, by a few tenths of an eV or, in the widest, by over 2 eV, so levels may lie further from one edge or both than is given, and one just inside the true gap may be missed.", "Another form of this crystal is 1 meV per atom lower, so this one may be unstable to a distortion that this supercell can't hold."]}, "run_times": {"this_property": ["Our DFT code, r²SCAN single point (20 atoms, 36 k-points): 9 s on 4 vCPUs (AMD EPYC).", "Our DFT code, HSE06 single point (20 atoms, 36 k-points): 36 s on 16 vCPUs (AMD EPYC).", "Our DFT code, r²SCAN single point with band energies (20 atoms, 64 k-points, bands at 4 k-points): 15 s on 4 vCPUs (AMD EPYC).", "Our DFT code, r²SCAN DFPT Γ-point phonons, permittivity and Born charges with their ground state (20 atoms, 49 k-points, further k-points of its own for the field's response): 92 s on 16 vCPUs (AMD EPYC).", "pydefect, finite-size charge corrections, 20 runs: 2 to 5 s each on 4 vCPUs, summing to 68 s.", "Its runs, timed or not, include those on the perfect crystal, and the semilocal search for the defect's structures."]}}